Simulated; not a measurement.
{"formula": "Sr2CeRhO6", "space_group": "P2_1/c", "property": "electric field gradients and quadrupole couplings", "method": {"name": "r²SCAN", "program": "dft", "known_error": "In our tests on 74 crystals, none a known magnet or with a U, 83 quadrupole couplings lay typically 10% from the measured ones, but small ones can be far off, and in four salts with nearly degenerate d orbitals Fe's Mössbauer splittings were mostly 1.6 to 3 times too large."}, "notes": ["The gradients are for atoms at rest. Vzz is the tensor's principal value of largest size. A coupling is the size of eQVzz/h, for the isotope's tabulated quadrupole moment Q (Stone, IAEA, INDC(NDS)-0833, 2021). A site's number counts its element's sites in the structure's order.", "Spin–orbit coupling is left out, which can move the gradients at and beside Ce. In our tests it moved some heavy elements' by next to nothing, and Bi's in Bi₂Se₃ by over half.", "The gradients are those of the magnetic state, whose order, uneven filling of the orbitals or slight distortion can give a site a gradient or an asymmetry that the structure's symmetry forbids. Where it makes a site's atoms differ, the largest is given. An NQR line leaves out the hyperfine field of that order, which would split it.", "The remaining notes are on the crystal's structure and ground state.", "r²SCAN leaves the 4f electron of trivalent Ce at the Fermi level, which can make an insulator a metal. A partly filled 4f shell has several states in r²SCAN, and a calculation can end in one that is up to 0.1 eV per atom above the lowest.", "r²SCAN can choose the wrong magnetic order, or give one to a crystal that really has none."], "caution": "The crystal's structure or ground state is in some doubt; see the notes after the results.", "values": {"sites": {"Sr": {"Vzz_1e21_V_per_m2": -3.95, "asymmetry": 0.55, "isotope": "87Sr", "quadrupole_coupling_size_MHz": 29.2, "highest_NQR_line_MHz": 4.74}, "Ce": {"Vzz_1e21_V_per_m2": null}, "Rh": {"Vzz_1e21_V_per_m2": -16.2, "asymmetry": 0.11}, "O1": {"Vzz_1e21_V_per_m2": 6.61, "asymmetry": 0.37, "Vzz_axis": "towards a neighbouring Rh", "isotope": "17O", "quadrupole_coupling_size_MHz": 4.09, "highest_NQR_line_MHz": 1.2}, "O2": {"Vzz_1e21_V_per_m2": 7.28, "asymmetry": 0.2, "Vzz_axis": "towards a neighbouring Rh", "isotope": "17O", "quadrupole_coupling_size_MHz": 4.51, "highest_NQR_line_MHz": 1.34}, "O3": {"Vzz_1e21_V_per_m2": 6.93, "asymmetry": 0.44, "Vzz_axis": "towards a neighbouring Rh", "isotope": "17O", "quadrupole_coupling_size_MHz": 4.29, "highest_NQR_line_MHz": 1.24}}}, "structure": {"cell": {"a": 5.834, "b": 5.85, "c": 10.016, "beta": 125.11}, "sites": [["Sr", "4e", 0.2625, 0.0343, 0.7518], ["Ce", "2a", 0, 0, 0], ["Rh", "2d", 0.5, 0, 0.5], ["O", "4e", 0.1896, 0.0168, 0.2661], ["O", "4e", 0.2693, 0.7095, 0.0413], ["O", "4e", 0.3409, 0.2314, 0.0415]], "relaxed_in": "r²SCAN", "starting_structure": "a calculated one from the Alexandria database"}, "ground_state": {"method": "r²SCAN", "program": "dft", "energy_above_hull_meV_per_atom": 25, "magnetic_order": "ferromagnetic"}, "notes_on_the_results": {"notes": ["In 10²¹ V/m², Vzz comes out as +3.71 (asymmetry 0.77) at Ce. That isn't given as a value, since the f shell may be partly filled, and this calculation can't be relied on for which of its orbitals are filled.", "By Löwdin's projections, O1's p orbital along the axis of Vzz holds 1.51 electrons, and the two across it 1.69 each on average; O2's p orbital along the axis of Vzz holds 1.49 electrons, and the two across it 1.70 each on average; O3's p orbital along the axis of Vzz holds 1.50 electrons, and the two across it 1.69 each on average. These counts move charge from anions to cations, so they compare only between sites with like neighbours, and to about 0.03 electron. In our tests such counts followed large changes of a gradient, but not always those of about 10%.", "The remaining notes are on the crystal's structure and ground state.", "Without a U, the gap in r²SCAN of a compound with moments on an open d shell can be several times too narrow.", "The ground state leaves out spin–orbit coupling, which is strong on Rh, and can change or remove the moments, and with them the order and any gap."]}, "run_times": {"this_property": ["r²SCAN single point with electric field gradients, 2 runs (20 atoms, spin-polarised): 2.5 min (336 k-points) and 3.3 min (672 k-points) on 16 vCPUs (Intel Xeon).", "r²SCAN single point (20 atoms, 336 k-points, spin-polarised): 2.4 min on 16 vCPUs (Intel Xeon).", "Together these used 2.2 vCPU-hours."]}}